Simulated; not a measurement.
{"material": "amorphous SiO₂/largely crystalline HfO₂ with an oxide layer of 50% Ag and 50% Y, at 10.9×10¹⁴ cations/cm²", "family": "thinner and thicker dipole layers between amorphous silica and largely crystalline hafnia", "design": {"dopant": "Ag", "codopant": "Y", "share": 50, "cations": 12}, "added_cations_1e14_per_cm2": {"Ag": 5.44, "Y": 5.44}, "method": "Learned potentials made this structure. NEP89 quenched the two films, and PET-MAD relaxed them, and then, with every mass set to 25 u, melted the middle of the stack at 5000 K, held it at 3200 K for 4.5 ps, cooled it to 1400 K in 9 ps and then to 100 K, and relaxed it. r²SCAN at 500 eV (PAW, Γ point, dipole correction) then relaxed it for up to 12 steps, towards 0.12 eV/Å. Atoms tagged 0 stayed where the potentials put them, and those tagged 2 moved as one body. The undoped stacks' and crystalline oxides' values were calculated beforehand in the DFT code, with the same PAW files. A threshold shift is the vacuum step of a blank, which is the same stack with a layer of HfO₂, less this stack's. The blank's layer has as many cations as this one. What HSE06 adds to the blank is taken from a blank with eight. No cell was tested for whether bonds still join the silica to the hafnia.", "check_against_measurements": "At this dose the method failed its check. With La, Al and Y, mean shifts from the blank were 0.37 V off, where predicting no shift gives 0.29, though the three came out in the measured order. From the stack with no layer, which wasn't the check's zero, they were 0.20 V off. The measured values were interpolated or scaled from other doses, and the other elements and quantities are unchecked at this one. No measured shift was compared for Ag. Measured with Y alone, in other stacks: −0.14 V for 0.1 nm of its oxide, and −0.22 V for 0.7 nm (Zheng et al., IEEE Transactions on Electron Devices, 2022).", "limits": "There is no silicon channel, gate metal or fixed charge, and the layer was put at the interface by hand. The potentials have no explicit long-range electrostatics. PET-MAD's energies favour large dipoles more than r²SCAN's do, so it probably exaggerates differences between layers. The slab's free faces can set its gap. The melt's height is fixed by an assumed volume for each oxide, which the added thickness mostly repeats.", "note": "This is one small glass. Its step scatters from glass to glass by 0.6 to 1.2 V, depending on the layer, so only the mean of many is a prediction. A state's shares are as the DFT code divides it among the atoms, and another division would give other shares.", "zero_of_the_shifts": "The blank only adds HfO₂ to HfO₂, which should shift nothing, yet its vacuum step lies 0.41 ± 0.05 V from that of the stack with no layer, for an unknown cause. So the zero of these shifts is unsure by about that much, and those from the blank were mostly more negative than the measured ones.", "threshold_shift_of_all_cells_V": {"mean": -1.019, "standard_error": 0.088, "cells": 117, "mean_from_the_stack_with_no_layer": -0.579}, "r2SCAN": {"vacuum_step_hafnia_less_silica_eV": -0.733, "slab_gap_eV": 2.223, "highest_filled_state_shares": {"Si": 0.01, "O": 0.44, "Hf": 0.0, "Ag": 0.53, "Y": 0.01}, "lowest_empty_state_shares": {"Si": 0.02, "O": 0.37, "Hf": 0.02, "Ag": 0.5, "Y": 0.09}, "threshold_shift_V": 0.091, "largest_force_left_eV_per_angstrom": 0.112, "dopants": {"Ag": {"effective_coordination_number": 3.06, "oxygen_bond_angstrom": 2.286, "share_of_its_oxygens_on_Si": 0.71, "share_of_its_oxygens_on_Hf": 0.43}, "Y": {"effective_coordination_number": 4.82, "oxygen_bond_angstrom": 2.232, "share_of_its_oxygens_on_Si": 0.44, "share_of_its_oxygens_on_Hf": 0.56}}, "Si_O_Si_bridges": 41, "oxygens_on_one_Si": 14, "O_O_bonds": 0}, "structure_from_the_learned_potentials": {"cell_angstrom": [10.5, 10.5, 30.0], "elements": "Si Si O O Si O Si O Si Si O O O O O O Si O O Si O O Si O O O O O Si O O O O Si O O Si Si O O Si O Si Si O O Si Si O O O O O O Si O O O O O O O Si O O Si O Si Si O O Si O O O O O O Hf O Hf O O O Hf O O O O O O O Hf O O Hf O O O Hf O Hf Hf Hf Hf O Hf O Hf Hf O Hf O O O O O Hf O O Hf Hf O O Hf Hf O O O O O O O O O Hf Hf O O O Hf O Hf Hf O O Ag Y Y Ag Y O O Y O Ag O O O Ag O Y Ag Ag Y O O O", "tags": "010100001110000111011110010011111110011000011100010101100011100111101110222111122111211111221222111121221221211221212112212121111211122211211112111111111111111111111111", "positions_angstrom": [[4.026, 0.804, 6.049], [8.842, 4.46, 10.409], [7.85, 9.579, 5.203], [8.05, 5.824, 9.902], [6.425, 9.243, 5.961], [7.815, 1.216, 8.417], [9.622, 6.257, 5.878], [5.628, 2.714, 8.696], [4.993, 8.012, 10.606], [2.627, 2.51, 10.557], [1.843, 5.646, 11.712], [0.784, 2.546, 5.358], [5.471, 4.987, 5.409], [0.204, 5.222, 5.178], [9.85, 6.064, 7.497], [6.108, 7.565, 9.543], [6.922, 2.072, 9.438], [1.846, 9.958, 9.458], [6.724, 6.075, 7.47], [6.702, 6.149, 9.081], [10.207, 4.43, 9.535], [3.527, 3.842, 10.156], [2.07, 5.551, 13.334], [9.876, 7.841, 5.531], [8.093, 5.905, 5.369], [4.705, 9.56, 10.378], [2.8, 4.302, 5.297], [1.184, 4.244, 7.371], [6.941, 7.828, 13.126], [6.315, 1.128, 10.585], [1.631, 6.155, 9.069], [2.067, 2.024, 9.122], [0.388, 1.814, 15.275], [4.658, 3.976, 8.992], [5.615, 5.086, 9.732], [3.598, 0.368, 7.582], [8.024, 10.09, 8.326], [2.076, 6.694, 10.525], [7.194, 6.247, 13.398], [4.524, 2.376, 5.893], [1.084, 0.961, 5.661], [5.212, 10.276, 5.577], [9.383, 9.387, 5.773], [8.636, 9.87, 11.422], [1.003, 4.517, 13.955], [3.777, 1.446, 10.943], [1.238, 4.073, 5.759], [2.177, 0.593, 8.371], [4.113, 4.438, 7.55], [8.803, 0.564, 16.652], [6.049, 7.687, 5.562], [3.653, 7.117, 10.466], [2.629, 0.649, 5.181], [8.142, 9.614, 9.869], [9.36, 1.907, 15.895], [6.734, 9.429, 7.563], [9.28, 9.691, 7.378], [1.032, 0.646, 7.249], [7.844, 3.243, 10.005], [1.586, 2.595, 11.763], [1.134, 7.936, 10.864], [10.432, 10.447, 5.08], [4.257, 4.004, 5.993], [8.271, 0.621, 12.342], [8.55, 2.367, 14.57], [1.26, 9.541, 10.915], [10.249, 10.024, 11.234], [0.467, 5.274, 8.391], [4.989, 0.435, 11.189], [8.124, 8.512, 12.227], [2.141, 10.015, 12.163], [6.55, 6.152, 5.876], [5.622, 9.877, 24.108], [8.088, 8.458, 22.766], [3.073, 10.0, 24.221], [5.921, 3.584, 18.102], [8.854, 1.251, 19.551], [0.262, 1.295, 22.145], [2.596, 3.288, 18.765], [0.096, 10.028, 24.264], [9.924, 1.454, 23.912], [6.721, 1.213, 18.306], [0.3, 8.264, 22.124], [7.313, 3.542, 20.491], [9.691, 4.791, 23.779], [9.133, 4.32, 11.961], [6.581, 8.84, 17.979], [7.286, 6.462, 20.677], [3.813, 0.002, 17.548], [0.137, 4.986, 22.034], [3.184, 6.658, 24.149], [8.112, 4.606, 22.595], [5.828, 4.829, 19.84], [0.688, 3.117, 24.058], [8.557, 6.484, 24.239], [6.844, 10.062, 22.538], [4.072, 1.864, 19.339], [6.639, 8.661, 14.497], [5.503, 5.112, 22.04], [1.72, 7.756, 15.976], [5.652, 1.402, 22.303], [3.21, 0.102, 19.427], [4.327, 8.34, 23.66], [2.017, 3.113, 22.532], [5.07, 1.803, 17.396], [2.84, 8.367, 22.246], [1.729, 10.064, 22.615], [2.062, 6.791, 20.45], [4.379, 1.154, 23.912], [0.214, 1.502, 20.044], [1.622, 7.981, 18.176], [9.749, 8.133, 23.816], [0.497, 6.543, 24.12], [5.615, 8.289, 22.0], [2.918, 4.905, 22.305], [0.018, 6.574, 16.067], [5.905, 1.844, 24.92], [3.114, 6.505, 18.714], [8.068, 4.991, 18.607], [8.775, 3.063, 24.62], [7.053, 6.432, 22.722], [8.95, 4.976, 20.542], [8.163, 0.974, 23.19], [1.699, 2.884, 20.54], [4.447, 5.041, 23.814], [6.004, 8.209, 19.918], [7.167, 9.79, 20.445], [5.585, 0.823, 15.733], [1.485, 1.282, 18.466], [3.603, 3.118, 23.983], [1.482, 10.135, 20.514], [3.01, 9.412, 15.335], [5.825, 3.078, 13.15], [5.676, 6.87, 24.096], [2.857, 1.249, 22.391], [1.811, 6.568, 22.551], [7.894, 2.891, 18.643], [3.819, 4.604, 19.578], [6.135, 4.396, 24.6], [9.729, 9.304, 18.996], [8.046, 10.17, 18.47], [4.185, 8.965, 19.771], [0.514, 8.102, 19.837], [6.964, 2.911, 23.681], [1.809, 5.006, 18.003], [5.178, 6.573, 19.022], [0.623, 9.748, 13.757], [5.585, 4.931, 12.464], [10.327, 2.939, 13.12], [8.81, 8.929, 15.413], [10.094, 5.2, 17.62], [3.639, 5.044, 13.471], [5.132, 0.138, 12.75], [5.014, 9.044, 16.212], [0.481, 9.376, 15.889], [3.465, 3.748, 15.14], [9.915, 3.464, 19.606], [9.988, 6.426, 19.584], [3.578, 7.209, 16.79], [3.646, 8.598, 13.285], [5.561, 7.676, 12.13], [1.89, 0.577, 16.309], [9.167, 6.17, 14.428], [3.1, 1.371, 13.368], [6.72, 1.294, 13.825], [9.257, 3.117, 17.006], [1.98, 6.996, 14.074], [3.196, 2.622, 16.853]]}, "structure_after_r2SCAN": {"cell_angstrom": [10.5, 10.5, 30.0], "elements": "Si Si O O Si O Si O Si Si O O O O O O Si O O Si O O Si O O O O O Si O O O O Si O O Si Si O O Si O Si Si O O Si Si O O O O O O Si O O O O O O O Si O O Si O Si Si O O Si O O O O O O Hf O Hf O O O Hf O O O O O O O Hf O O Hf O O O Hf O Hf Hf Hf Hf O Hf O Hf Hf O Hf O O O O O Hf O O Hf Hf O O Hf Hf O O O O O O O O O Hf Hf O O O Hf O Hf Hf O O Ag Y Y Ag Y O O Y O Ag O O O Ag O Y Ag Ag Y O O O", "tags": "010100001110000111011110010011111110011000011100010101100011100111101110222111122111211111221222111121221221211221212112212121111211122211211112111111111111111111111111", "positions_angstrom": [[4.026, 0.804, 6.049], [8.862, 4.48, 10.402], [7.85, 9.579, 5.203], [8.059, 5.841, 9.914], [6.425, 9.243, 5.961], [7.815, 1.216, 8.417], [9.622, 6.257, 5.878], [5.628, 2.714, 8.696], [5.071, 8.021, 10.62], [2.665, 2.515, 10.524], [1.952, 5.647, 11.701], [0.784, 2.546, 5.358], [5.471, 4.987, 5.409], [0.204, 5.222, 5.178], [9.85, 6.064, 7.497], [6.13, 7.575, 9.505], [6.939, 2.097, 9.432], [1.946, 9.882, 9.392], [6.724, 6.075, 7.47], [6.714, 6.155, 9.074], [10.221, 4.423, 9.533], [3.506, 3.853, 10.089], [2.353, 5.608, 13.291], [9.876, 7.841, 5.531], [8.093, 5.905, 5.369], [4.823, 9.583, 10.43], [2.8, 4.302, 5.297], [1.184, 4.244, 7.371], [7.124, 7.868, 13.079], [6.381, 1.206, 10.64], [1.625, 6.17, 9.078], [2.001, 1.996, 9.149], [0.739, 1.889, 15.188], [4.674, 3.987, 8.984], [5.638, 5.086, 9.727], [3.598, 0.368, 7.582], [8.024, 10.09, 8.326], [2.14, 6.709, 10.519], [7.382, 6.316, 13.481], [4.524, 2.376, 5.893], [1.084, 0.961, 5.661], [5.212, 10.276, 5.577], [9.383, 9.387, 5.773], [8.734, 9.793, 11.338], [1.318, 4.596, 13.998], [3.838, 1.459, 10.833], [1.238, 4.073, 5.759], [2.177, 0.593, 8.371], [4.113, 4.438, 7.55], [9.223, 0.669, 16.663], [6.049, 7.687, 5.562], [3.711, 7.165, 10.454], [2.629, 0.649, 5.181], [8.096, 9.568, 9.841], [9.713, 1.965, 15.801], [6.734, 9.429, 7.563], [9.28, 9.691, 7.378], [1.032, 0.646, 7.249], [7.856, 3.28, 9.983], [1.693, 2.637, 11.776], [1.211, 7.943, 10.919], [10.432, 10.447, 5.08], [4.257, 4.004, 5.993], [8.33, 0.485, 12.295], [8.852, 2.292, 14.469], [1.309, 9.547, 10.848], [10.291, 10.043, 10.982], [0.467, 5.274, 8.391], [5.047, 0.489, 11.197], [8.337, 8.396, 12.128], [2.148, 10.144, 12.068], [6.55, 6.152, 5.876], [6.049, 9.905, 23.993], [8.515, 8.485, 22.65], [3.5, 10.028, 24.106], [6.318, 3.682, 17.964], [9.137, 1.452, 19.558], [0.658, 1.279, 22.024], [2.897, 3.359, 18.682], [0.522, 10.056, 24.149], [10.351, 1.482, 23.796], [7.099, 1.275, 18.205], [0.721, 8.296, 22.007], [7.718, 3.67, 20.334], [10.118, 4.819, 23.663], [9.142, 4.361, 11.958], [7.087, 8.895, 17.906], [7.679, 6.518, 20.558], [4.203, 0.106, 17.498], [0.557, 5.046, 21.907], [3.611, 6.686, 24.034], [8.539, 4.634, 22.479], [6.199, 4.911, 19.725], [1.115, 3.145, 23.942], [8.984, 6.511, 24.124], [7.271, 10.09, 22.423], [4.479, 2.027, 19.238], [6.872, 8.802, 14.383], [5.919, 5.137, 21.917], [2.066, 7.874, 15.887], [6.079, 1.429, 22.187], [3.67, 0.246, 19.394], [4.754, 8.368, 23.544], [2.444, 3.141, 22.417], [5.442, 1.91, 17.316], [3.267, 8.395, 22.13], [2.156, 10.091, 22.5], [2.446, 6.885, 20.319], [4.806, 1.182, 23.797], [0.559, 1.382, 19.917], [1.965, 8.044, 18.051], [10.176, 8.161, 23.701], [0.924, 6.571, 24.005], [6.039, 8.324, 21.887], [3.344, 4.933, 22.189], [0.313, 6.735, 15.958], [6.332, 1.872, 24.804], [3.473, 6.541, 18.577], [8.464, 5.098, 18.471], [9.202, 3.091, 24.505], [7.48, 6.46, 22.606], [9.387, 5.027, 20.404], [8.59, 1.001, 23.075], [2.061, 2.839, 20.45], [4.874, 5.069, 23.698], [6.447, 8.25, 19.808], [7.636, 9.821, 20.364], [5.948, 0.857, 15.692], [1.888, 1.346, 18.373], [4.03, 3.146, 23.867], [1.994, 10.162, 20.435], [3.359, 9.49, 15.311], [6.03, 3.142, 13.264], [6.103, 6.898, 23.98], [3.284, 1.277, 22.275], [2.238, 6.595, 22.435], [8.278, 3.001, 18.487], [4.178, 4.676, 19.426], [6.562, 4.424, 24.484], [10.337, 9.815, 19.155], [8.461, 10.305, 18.489], [4.703, 9.155, 19.702], [0.929, 8.203, 19.738], [7.391, 2.938, 23.565], [2.147, 5.079, 17.887], [5.531, 6.664, 18.932], [0.831, 9.944, 13.752], [5.927, 4.952, 12.46], [10.542, 3.144, 13.121], [9.076, 9.123, 15.364], [10.442, 5.305, 17.48], [3.917, 5.1, 13.32], [5.152, 0.271, 12.776], [5.368, 9.126, 16.187], [0.818, 9.491, 15.865], [3.893, 3.763, 14.998], [10.348, 3.566, 19.411], [10.316, 6.606, 19.464], [3.941, 7.276, 16.695], [3.742, 8.771, 13.163], [5.737, 7.669, 12.103], [2.26, 0.668, 16.268], [9.292, 6.41, 14.534], [3.221, 1.526, 13.361], [6.929, 1.297, 13.765], [9.583, 3.252, 16.816], [2.314, 7.07, 13.998], [3.562, 2.71, 16.762]]}, "run_times": ["melt and quench of 2 cells with the learned potential PET-MAD, 64 runs (168 atoms): 2,908 to 5,626 s each on 4 vCPUs (AMD EPYC, Intel Xeon).", "r²SCAN relaxation, 120 runs (168 atoms): 112 to 866 s each on 16 vCPUs (AMD EPYC, Intel Xeon).", "HSE06 single point, 4 runs (168 atoms): 666 to 1,757 s each on 16 vCPUs (AMD EPYC, Intel Xeon)."]}